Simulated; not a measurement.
{"formula": "AgCu2F6", "space_group": "C2/m", "property": "barrier to an atom's migration", "of": {"atom": "Ag", "mechanism": "interstitial", "path": "the easiest"}, "method": {"name": "r²SCAN in a supercell, on paths from nudged elastic bands in the learned potential PET-OMat", "program": "The DFT code, with UPET 0.3.1 and ASE 3.30 for the paths", "known_error": ""}, "notes": ["The barrier is the least energy, above the lowest form of one isolated interstitial, at which the hops that were found join into an endless path. The energy to make the interstitial, its binding to other defects, and zero-point motion are left out.", "The potential's own figures, the hops' lengths and the size corrections come from structures that the learned potential PET-OMat relaxed and DFT didn't. The potential was trained on PBE.", "Each energy has its own size correction, for the strain between the defect and its periodic copies, which the potential finds in a cell of 324 atoms.", "The search follows a limited number of forms and hops, and can miss a lower path.", "Fixed settings of the search for hops, unless a run says otherwise: BFGS relaxes the defect's forms to 0.015 eV/Å or for 150 steps, whichever comes first. Each hop is first relaxed halfway along, in up to 5 of the roomiest ways past the atoms in between. Only hops that may bear on a barrier, and a few more, get a band, by one of those ways. Another way gets one only if its middle lies below that band's top, so a lower way can be missed. A band starts with 5 to 9 images between its ends, and has springs of 1 eV/Å² and the improved tangent. FIRE moves it to 0.3 eV/Å or for 25 steps, and then, with its top image climbing and looser limits for the others, to 0.04 eV/Å or for 80 steps. A band that passes a resting place is split there. A top image that hasn't settled is then moved on its own, by BFGS. A hop is given up if its ends relax to other places, if over 0.12 eV/Å is left on its top image, or if an atom jumps over 2.2 Å between images. In a larger cell BFGS relaxes each form and saddle to 0.01 eV/Å or for 110 steps, with a saddle kept from moving along its unstable mode, or along its band if none is found. It counts as lost there if its fastest atom's distance to one of its 4 nearest neighbours changes by over 0.3 Å. Any band still running 120 minutes into the search is stopped, and so is any relaxation at 180 minutes.", "Fixed settings of the denser bands in PET-OMat: up to 12 hops that still have no saddle, and may decide the easiest path or the barrier that was asked for, get such bands from two starts, and keep the lower. Those have 7 to 35 images between their ends, whatever number the run has set, and springs of 5 eV/Å². FIRE moves them whole for up to 250 steps, and only then do their top images climb, by BFGS. They are given up 220 minutes into the search, and in this potential the search's other two limits on time are 180 minutes longer than usual.", "Fixed settings of DFT's correction of a hop: it takes up to 10 quasi-Newton steps, which start from the potential's force constants and move no atom over 0.2 Å. They end once the next is predicted to change the energy by under 0.02 eV, or 0.06 after the last that is allowed, and that change is added. A saddle whose first forces reach 0.15 eV/Å (rms) is also tested by a step off it, if any step is left.", "The remaining notes are on the crystal's structure and ground state.", "Without a U, r²SCAN can turn an insulating oxide or halide with moments into a metal.", "r²SCAN can give a metal moments that are too large, or that the real one lacks, and can choose the wrong order."], "caution": "Some of these results are doubtful; see the notes after them.", "values": {"barrier_eV": 0.18, "path_crosses_the_crystal": "along a", "hops_calculated_in_DFT": [{"between": "form A and form A", "length_Å": 3.0, "direction": "in the ab plane", "saddle_above_the_lowest_form_eV": 0.18}], "neighbours_of_the_moving_atom": {"at_the_limiting_saddle": "2 F at 2.15 Å, 4 more F at 2.61 to 2.68 Å and 4 Cu at 3.05 to 3.16 Å", "nearest_other_atom_there": "Ag at 2.80 Å", "nearest_F_there_had_they_not_moved": "1.59 Å"}, "size_correction_in_the_barrier_eV": -0.02, "by_the_learned_potential_alone": {"barrier_eV": 0.2, "energies_along_the_limiting_hop_without_size_correction_eV": [0.0, 0.06, 0.18, 0.22, 0.18, 0.06, 0.0], "limiting_hop_bows_by_Å": 0.0}}, "structure": {"cell": {"a": 5.452, "b": 8.634, "c": 4.875, "beta": 90.06}, "sites": [["Ag", "2a", 0, 0, 0], ["Cu", "4h", 0, 0.3314, 0.5], ["F", "4i", 0.3747, 0, 0.7178], ["F", "8j", 0.165, 0.1788, 0.2842]], "relaxed_in": "r²SCAN", "starting_structure": "a calculated one from the Alexandria database"}, "ground_state": {"method": "r²SCAN", "program": "dft", "energy_above_hull_meV_per_atom": 15, "magnetic_order": "ferromagnetic"}, "notes_on_the_results": {"notes": ["The supercell has 54 atoms and repeats every 8.6 Å, with the crystal's lattice held. The interstitial is neutral, since the crystal comes out as a metal. If the real one has a gap, its interstitial may be charged, and have another barrier.", "As the potential relaxes it, without DFT, the interstitial can rest in several forms. Form A is at (0.00, 0.33, 0.00), with 6 F at 2.36 Å, 2 Cu at 2.84 Å and 3 Ag at 2.92 to 3.24 Å. Form B, which is 0.40 eV higher, is a pair of Ag atoms 2.74 Å apart, in place of one on a site of Ag. Form C, which is 0.66 eV higher, is at (0.06, 0.00, 0.51), with 6 F at 2.30 to 2.59 Å, 4 Cu at 2.87 to 2.97 Å and 2 Ag at 2.69 to 2.74 Å.", "The supercell's net moment is 17.0 μB with the interstitial at rest, and 17.0 at the saddle, where the moving Ag has 0.0. Each was started from one pattern of spins, and other states of the spins or orbitals, which weren't searched, could shift the barrier.", "On the potential's interstitial and saddle, r²SCAN found forces of 0.09 eV/Å (rms). Relaxing them in r²SCAN moved atoms by up to 0.06 Å. That took 1 step for the interstitial and 1 step for the saddle.", "Of 19 candidate hops, the potential has a finished band for 16. The search dropped 2 of the 19 beforehand, for lying over about 5 eV halfway or for sliding to another resting place. With no correction for the cell's size, it has the limiting hop's top at 0.22 eV. The lowest hops that this calculation left to the potential are one from form A to form A, of 3.01 Å along b, with its top at 0.21 eV; one from form A to form A, in which 2 atoms move together, by 2.81 and 2.81 Å, at 0.39 eV; one from form A to form A, in which 2 atoms move together, by 3.13 and 2.81 Å, at 0.39 eV. Those with no finished band include one from form A to form C, in which 2 atoms move, by 3.13 and 2.40 Å, whose roughly relaxed middle lies at 1.44 eV.", "By the potential alone, on structures that it relaxed and with its size corrections, joining hops into one network in the ab plane takes 0.02 eV more than its own easiest path.", "As the potential relaxes it, form C has equivalent places 0.7 Å apart, which the search counts as one. No saddle was sought for the step between them, so if a network in more directions needs that step, its barrier may be higher.", "No barrier is given for all three directions, since DFT didn't settle the saddle in 10 steps from the learned potential's structure.", "For such a defect a potential can be much farther from DFT than for a simple ion in a salt. To the potential this lattice is squeezed, with a mean pressure of 3.4 GPa, which can shift its own values. PET-OMat takes no spins as input, and learned mostly from parallel ones.", "In the supercell the potential has 0.22 eV for the saddle that limits its own easiest path, and on the same structures, with no atom moved, a second potential, MACE-MPA-0, has 0.21 eV.", "The remaining notes are on the crystal's structure and ground state.", "The crystal's relaxation began in space group P-31m with 9 atoms in the primitive cell, and didn't keep that symmetry."]}, "run_times": {"this_property": ["The learned potential PET-OMat, relaxations and nudged elastic bands for an interstitial's hops, then single points of the smaller cell in MACE-MPA-0 (55 atoms, at least 16 paths, minima and saddles relaxed again with 325 atoms): 26 min on 16 vCPUs (AMD EPYC).", "The learned potential PET-OMat, finite-difference Hessian to precondition DFT's steps, 2 runs (55 atoms): 29 to 32 s each on 4 vCPUs (Intel Xeon).", "r²SCAN single point, 4 runs (55 atoms, 100 k-points, spin-polarised): 3.0 to 6.0 min each on 16 vCPUs (Intel Xeon), summing to 17 min.", "Together these used 11 vCPU-hours."]}}